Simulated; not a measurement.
{"formula": "InSb2S4F", "space_group": "C2/m", "property": "surface energy and band edges", "of": {"face": "(2 0 -1)", "terminations": ["F, with In at 1.23 Å beneath it as cut", "2 S, with Sb at 1.07 Å beneath it as cut"]}, "method": {"name": "r²SCAN+rVV10 on a slab, with HSE06 for the band edges that are marked so", "program": "dft", "known_error": "In our tests on ten faces, ionisation energies were on average 0.4 eV off in HSE06 and 0.8 in r²SCAN, and up to 1.1 and 1.7 too low (MgO), and seven faces' affinities 0.3 and 0.4 eV off on average, and up to 0.9 and 1.2; the surface energy is untested."}, "notes": ["Layers, chains or molecules can stay where the learned potential left them, with forces under the limit, so the outer atoms' moves are unsure.", "The cut isn't flat, but goes round some atoms.", "The cut breaks 2.4 In–S (2.55 Å) bonds per nm², besides 4.9 Sb–S (3.19 Å) contacts, for the two new faces together.", "The slab's two sides differ, so its energy and stress are their means, and any pair of numbers is in the order of the terminations.", "The slab is bare and stoichiometric. A learned potential (PET-OMat) chose its cut and starting positions, from which r²SCAN+rVV10 relaxed it, with its middle held. A reconstruction may have been missed.", "The values leave out spin–orbit coupling.", "The remaining notes are on the crystal's structure and ground state.", "The gap in r²SCAN+rVV10 is typically 20 to 30% too narrow, by our tests."], "caution": "Some of these results are doubtful; see the notes after them.", "values": {"mean_surface_energy_J_per_m2": 0.37, "ionisation_energy_eV": [6.3, 5.81], "electron_affinity_eV": [4.85, 4.36], "ionisation_energy_hse06_eV": [6.56, 6.06], "electron_affinity_hse06_eV": [4.67, 4.16], "mean_tensile_surface_stress_averaged_over_directions_N_per_m": 0.5, "outer_atoms_move_out_from_slab_middle_A": [{"F": -0.07}, {"S": {"least": -0.67, "greatest": -0.09}}]}, "structure": {"cell": {"a": 19.84, "b": 3.77, "c": 10.92, "beta": 116.94}, "sites": [["In", "4i", 0.164, 0, 0.4598], ["Sb", "4i", 0.1982, 0, 0.0963], ["Sb", "4i", 0.4464, 0, 0.2446], ["S", "4i", 0.0355, 0, 0.2483], ["S", "4i", 0.1844, 0, 0.855], ["S", "4i", 0.2921, 0, 0.6605], ["S", "4i", 0.4075, 0, 0.9952], ["F", "4i", 0.3712, 0, 0.4718]], "relaxed_in": "r²SCAN+rVV10", "starting_structure": "a calculated one from the Open Quantum Materials Database", "slab": {"atoms": 48, "thickness_A": 26.5, "surface_cell": {"a": 3.77, "b": 11.09, "gamma": 80.2}}}, "ground_state": {"method": "r²SCAN+rVV10", "program": "dft", "energy_above_hull_meV_per_atom": 52, "magnetic_order": "none"}, "notes_on_the_results": {"notes": ["Relaxing moves S atoms by up to 1.1 Å, so the values are of a face that has rearranged, and may no longer end as it was cut.", "Another cut of this face gives 0.35 J/m²."]}, "run_times": {"this_property": ["The learned potential PET-OMat, first guess at the structure, which DFT may not use (16 atoms): 12 s on 4 vCPUs (AMD EPYC).", "The learned potential PET-OMat, screening and relaxations of candidate slabs, 3 runs (at most 128 atoms): from 54 s (1 face) to 4.2 min (13 faces) on 16 vCPUs, summing to 6.5 min.", "r²SCAN+rVV10 relaxation in a fixed cell, 8 runs (cell with vacuum): from 22 s (32 atoms, 10 k-points, 8 steps) to 2.5 min (48 atoms, 10 k-points, 19 steps) on 16 vCPUs, summing to 7.9 min.", "r²SCAN+rVV10 single point, 13 runs (cell with vacuum): from 8 s (32 atoms, 8 k-points) to 35 s (32 atoms, 12 k-points) on 16 vCPUs, summing to 4.0 min.", "r²SCAN+rVV10 single point, 4 runs: from 18 s (16 atoms, 36 k-points) to 57 s (32 atoms, 4 k-points, cell with vacuum) on 4 vCPUs (Intel Xeon), summing to 2.1 min.", "r²SCAN+rVV10 single point with band energies, 4 runs (48 atoms, 12 k-points, cell with vacuum): from 32 s (bands at 21 k-points) to 2.0 min (bands at 24 k-points) on 16 vCPUs, summing to 4.0 min.", "r²SCAN+rVV10 single point with band energies, 2 runs (16 atoms, bands at 1 k-point): 11 s (24 k-points) and 22 s (48 k-points) on 4 vCPUs (Intel Xeon).", "HSE06 single point with band energies (16 atoms, 48 k-points, bands at 4 k-points): 59 s on 16 vCPUs (AMD EPYC).", "HSE06 single point, 4 runs (32 atoms, cell with vacuum): from 51 s (8 k-points) to 77 s (4 k-points) on 16 vCPUs, summing to 4.1 min.", "Together these used 7.5 vCPU-hours.", "These runs were for 4 cuts of its faces together."]}}